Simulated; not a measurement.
{"formula": "TbRuAsO", "space_group": "P4/nmm", "property": "Mössbauer parameters", "of": {"nucleus": "99Ru"}, "method": {"name": "r²SCAN", "program": "our DFT code", "known_error": "In our tests its isomer shifts missed 11 measured ones by 0.06 mm/s on average, of a range of 1.9."}, "notes": ["The parameters are for atoms at rest. Velocities are for the γ ray of 89.4 keV. The coupling is eQVzz, for the excited level's tabulated quadrupole moment Q of +231 mb (Stone, IAEA, INDC(NDS)-0833, 2021).", "The isomer shift is against Ru metal, from the density at the nucleus by a straight line that is fitted to the measured shifts of 11 sites. Four of those are complex ions, which we calculated in salts of our own choice. We haven't compared this nucleus's calculated couplings with measured ones. Any hyperfine field from the 4f moments of Tb is left out.", "The remaining notes are on the crystal's structure and ground state.", "Tb is calculated as trivalent, with its 4f electrons held in the core, so their moment and levels are left out. Its PAW file is pslibrary's, regenerated with an added f projector that was set by agreement with VASP."], "values": {"sites": {"Ru": {"isomer_shift_mm_per_s": -0.47, "quadrupole_coupling_mm_per_s": 0.37, "Vzz_1e21_V_per_m2": 4.78, "asymmetry": 0, "Vzz_axis": "along c"}}}, "structure": {"origin_choice": 2, "cell": {"a": 4.026, "c": 8.097}, "sites": [["Tb", "2c", 0.25, 0.25, 0.3695], ["Ru", "2a", 0.75, 0.25, 0], ["As", "2c", 0.25, 0.25, 0.8359], ["O", "2b", 0.75, 0.25, 0.5]], "relaxed_in": "r²SCAN", "starting_structure": "a measured one from the Crystallography Open Database"}, "ground_state": {"method": "r²SCAN", "program": "our DFT code", "energy_above_hull_meV_per_atom": 0, "magnetic_order_without_4f_moments": "none"}, "notes_on_the_results": {"notes": ["By Löwdin's projections, Ru's d orbitals hold 7.52 electrons, and dxy + dx²−y² − (dxz + dyz)/2 − dz² is −0.22, with z along the axis of Vzz. These counts move charge from anions to cations, so they compare only between sites with like neighbours, and to about 0.03 electron. A positive imbalance makes Vzz more positive, but uneven p orbitals, which aren't counted, often outweigh it."]}, "run_times": {"this_property": ["Our DFT code, r²SCAN single point with electric field gradients (8 atoms, 2,800 k-points): 12 s on 16 vCPUs (AMD EPYC).", "Our DFT code, r²SCAN single point with electric field gradients (8 atoms, 1,440 k-points): 21 s on 4 vCPUs (AMD EPYC).", "Our DFT code, r²SCAN single point (8 atoms, 648 k-points): 22 s on 4 vCPUs (AMD EPYC).", "Together these used 6.1 vCPU-minutes."]}}